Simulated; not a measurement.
{"formula": "Zr5Ge3", "space_group": "P6_3/mcm", "property": "lattice thermal conductivity", "of": {"temperature_K": 300}, "method": {"name": "the phonons' Boltzmann equation with three-phonon, four-phonon and isotope scattering but none by electrons, and wave-like tunnelling between branches, on forces from r²SCAN", "program": "The DFT code, phono3py 4.13 and FourPhonon 1.3, with our own scripts for the force constants", "known_error": "In our test on six metals, against the lattice's part in published calculations that have the electrons' scattering, three came within 15% and three were about 2 to 4 times too high, and four carbides and nitrides that we checked for their high values were 4 to 9 times too high."}, "notes": ["The conductivity is a mean over directions, for the perfect lattice as it is at 0 K, whether or not that survives to this temperature.", "The force constants were fitted to the forces in 54 randomly displaced supercells, without the long-range forces of Born charges, which need a gap.", "In r²SCAN the crystal has no gap, or one of under 0.1 eV. Heat that electrons carry, which is most of a good metal's, is left out, and so is their scattering of phonons. In our test, InAs, InSb and black phosphorus, whose calculated gaps are under 0.1 eV, came within 13% of their measured conductivities. Cu, TiC and θ-TaN came within 15% of the lattice's part in published calculations that have that scattering, but W was 4 times as high. Al was about 2 to 3.5 times as high as published even without it.", "The strongest bonds set the cubic forces' share, which says little of a loosely held atom.", "The carriers' medians are weighted by the heat that each mode carries, and that of the free path needn't be the product of the other two. These medians follow whichever modes still carry the heat, so more scattering can raise them.", "Branches are counted from the lowest at each wavevector.", "The phonons' mesh has 441 wavevectors, and a listed mode's share of the heat is that of all its equivalent wavevectors together. The modes nearest Γ also stand for the longer waves that the mesh misses, so their shares, and those of the lowest frequencies, depend on the mesh.", "Tunnelling between branches is in the conductivity, and is left out of the shares of the heat and of the medians. Tunnelling isn't calculated again for any figure in grains, with one isotope or without four-phonon scattering.", "The grains' walls are taken to scatter every phonon.", "The heat capacity and the diffusivity too are the vibrations' alone.", "The supercells' electrons are smeared by 0.2 eV, which weakens any anomaly that comes from the Fermi surface.", "Wavevectors q are in the reciprocal axes of the conventional cell."], "caution": "Some of these results are doubtful; see the notes after them.", "values": {"conductivity_W_per_m_K": 12, "conductivity_by_axis_W_per_m_K": {"a": 10, "b": 10, "c": 15}, "isotopically_pure_conductivity_W_per_m_K": 13, "conductivity_in_100_nm_grains_W_per_m_K": 7.5, "lattice_thermal_diffusivity_mm2_per_s": 6.1, "isochoric_heat_capacity_MJ_per_m3_K": 1.96, "heat_carriers": {"median_free_path_nm": 46, "median_speed_km_per_s": 2.8, "median_lifetime_ps": 18, "percent_of_heat_capacity_that_carries_half_the_heat": 2.2}, "frequency_below_which_heat_is_carried_cm-1": {"50%": 80, "90%": 180}, "percent_of_heat_by_frequency_cm-1": {"0 to 25": 7, "25 to 50": 18, "50 to 75": 22, "75 to 100": 16, "100 to 125": 13, "125 to 150": 8, "150 to 175": 6, "175 to 200": 5, "200 to 225": 3, "over 225": 3}, "percent_of_heat_by_branch": {"1": 18, "2": 19, "3": 25, "4": 2, "5": 2, "6": 3, "7 to 48": 32}, "modes_that_carry_the_most_heat": [{"branch": 3, "at": "q = (1/7, 0, 0)", "equivalent_wavevectors": 6, "frequency_cm-1": 40, "speed_km_per_s": 5.7, "lifetime_ps": 57, "percent_of_heat": 5.1}, {"branch": 3, "at": "q = (1/7, 0, 1/9)", "equivalent_wavevectors": 12, "frequency_cm-1": 52, "speed_km_per_s": 5.2, "lifetime_ps": 36, "percent_of_heat": 4.6}, {"branch": 1, "at": "q = (1/7, 0, 0)", "equivalent_wavevectors": 6, "frequency_cm-1": 22, "speed_km_per_s": 3.1, "lifetime_ps": 97, "percent_of_heat": 2.6}, {"branch": 3, "at": "q = (1/7, 1/7, 1/9)", "equivalent_wavevectors": 12, "frequency_cm-1": 74, "speed_km_per_s": 4.8, "lifetime_ps": 29, "percent_of_heat": 2.6}, {"branch": 1, "at": "q = (1/7, 0, 1/9)", "equivalent_wavevectors": 12, "frequency_cm-1": 30, "speed_km_per_s": 3.2, "lifetime_ps": 49, "percent_of_heat": 2.4}, {"branch": 2, "at": "q = (1/7, 0, 0)", "equivalent_wavevectors": 6, "frequency_cm-1": 22, "speed_km_per_s": 3.3, "lifetime_ps": 75, "percent_of_heat": 2.2}, {"branch": 2, "at": "q = (1/7, 0, 1/9)", "equivalent_wavevectors": 12, "frequency_cm-1": 35, "speed_km_per_s": 3.6, "lifetime_ps": 35, "percent_of_heat": 2.1}, {"branch": 3, "at": "q = (1/7, 1/7, 0)", "equivalent_wavevectors": 6, "frequency_cm-1": 68, "speed_km_per_s": 5.2, "lifetime_ps": 31, "percent_of_heat": 1.7}], "heat_capacity_weighted_anharmonic_linewidth_percent_of_frequency": 0.3, "cubic_forces_at_classical_thermal_displacements_percent_of_harmonic": 13, "four_phonon_percent_of_heat_carrying_phonons_scattering": 5, "tunnelling_percent_of_conductivity": 2}, "structure": {"cell": {"a": 8.085, "c": 5.613}, "sites": [["Zr", "4d", "1/3", "2/3", 0], ["Zr", "6g", 0.2541, 0, 0.25], ["Ge", "6g", 0.6126, 0, 0.25]], "relaxed_in": "r²SCAN", "starting_structure": "a calculated one from the Materials Project"}, "ground_state": {"method": "r²SCAN", "program": "dft", "energy_above_hull_meV_per_atom": 0, "magnetic_order": "none"}, "notes_on_the_results": {"notes": ["Its phonons live so long that scattering by electrons, which is left out, may well dominate. So the conductivity may be several times too high, and fall too fast with temperature.", "The conductivity would be 6% higher without four-phonon scattering, and 1% lower in the relaxation-time approximation.", "Our own correction for the longest sound waves, which phono3py's mesh samples poorly, gives 10% of the conductivity.", "A separate calculation of its harmonic spectrum, by frozen waves, found no imaginary mode at its own wavevectors."]}, "run_times": {"this_property": ["Drawing of randomly displaced supercells: 1 s on 4 vCPUs (Intel Xeon).", "r²SCAN single point, 58 runs: from 23 s (48 atoms, 18 k-points) to 8.8 min (80 atoms, 36 k-points) on 16 vCPUs, summing to 1.9 h.", "phono3py and FourPhonon, phonon Boltzmann transport with three-phonon scattering and randomly sampled four-phonon processes, after a fit of force constants to given forces (16 atoms, 441 three-phonon q-points): 1.7 min on 16 vCPUs (Intel Xeon).", "Together these used 30 vCPU-hours."]}}